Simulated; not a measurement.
{"formula": "CdO", "space_group": "Fm-3m", "property": "point defect", "of": {"defect": "Y on Cd's site"}, "method": {"name": "r²SCAN supercell at one k-point, searched from several starting structures in PBEsol, relaxed in VASP, given its energies by single points in our DFT code, corrected for its size, and set against HSE06's band edges, with VASP's changes of energy in a larger supercell of 128 atoms", "program": "VASP 6.6.1 for the supercells' structures, with our DFT code for their energies, our DFT code for the band edges and the permittivity, and pydefect 0.10.1 for the correction", "known_error": "Twenty donors' levels were 0.15 eV from measured ones on average, but the seven deeper than 0.1 eV were 0.4 off and the worst 1.4; formation energies were 0.5 eV off for Schottky and Frenkel pairs, nearly all in halides, and a like calculation of neutral oxygen vacancies was 0.8 eV off; those tests had no larger supercell and no host whose gap r²SCAN closes. All those tests but the oxygen vacancies' had VASP's energies for the supercells, and not our DFT code's. The cells weren't relaxed again in our DFT code, which would usually change the energies only slightly."}, "notes": ["O₂ is taken as no richer than at 1000 K and 1 bar, and all else is at 0 K.", "The remaining notes are on the crystal's structure and ground state.", "The gap of an oxide of Zn, Cd, In or tetravalent Sn in r²SCAN is often half the real one."], "caution": "Some of these results are doubtful; see the notes after them.", "values": {"host_band_gap_eV": 0.9, "stable_charges": [1, 0], "further_charges_may_be_stable": true, "transition_levels": [{"charges": "+1/0", "above_valence_band_eV": 0.89, "below_conduction_band_eV": 0.01, "kind": "shallow donor"}], "formation_energy_with_fermi_level_at_valence_band_top_eV": {"+1": -1.89, "0": -1.0}, "formation_energy_with_fermi_level_in_mid_gap_eV": -1.44, "growth_for_these_energies": {"favours_the_defect": "most", "chemical_potentials_from_elements_at_0_K_eV": {"Y": -5.91, "Cd": 0.0}, "in_equilibrium_with": ["elemental Cd", "solid Y₂O₃ from the Materials Project"]}}, "structure": {"cell": {"a": 4.706}, "sites": [["Cd", "4a", 0, 0, 0], ["O", "4b", 0.5, 0.5, 0.5]], "relaxed_in": "r²SCAN", "starting_structure": "a measured one from the Crystallography Open Database"}, "ground_state": {"method": "r²SCAN", "program": "our DFT code", "energy_above_hull_meV_per_atom": 0, "magnetic_order": "none"}, "notes_on_the_results": {"notes": ["Its formation energy is below zero at every Fermi level, so either the crystal takes up this defect in bulk, or a competing phase that would limit it isn't listed.", "Charges from +1 to −1 were calculated, in a supercell of 54 atoms whose images lie 10.0 Å apart. There, at one mean-value k-point, away from Γ, VASP relaxed nine defect structures with PBEsol, and then, with r²SCAN, the best at each charge that the defect held. A relaxation stops, often at its first step in the second functional, once it is predicted to gain under 4 meV more in the first or 8 meV in the second, and that gain is counted. One that runs out of steps may have up to 50 meV left. The size correction (after Kumagai and Oba) uses a static permittivity of 17.4. That permittivity may not be converged.", "Aligned by the mean electrostatic potential, HSE06's valence-band top lies 0.71 eV below r²SCAN's, and its conduction-band bottom 0.13 eV above r²SCAN's, whose gap is 0.06 eV with the supercell's settings. Unless it is said below, a deep level stays put while those edges move, so its depth changes by that edge's shift.", "The formation energies and levels are from single points in our DFT code with r²SCAN, at the same k-point, on the structures that VASP relaxed: the perfect cell's and the defect's at a charge of +1. The elements' energies are our DFT code's too, as the chemical potentials are. The structures, the spins, the orbitals that decide which states count, the band masses and the changes in the larger supercell are VASP's. So are r²SCAN's own gap and band edges above.", "With r²SCAN, VASP also relaxed the states that are stable or nearly so in a larger supercell, of 128 atoms whose images lie 13.3 Å apart, and corrected them likewise. That changed their energies by 0.00 eV at +1. The results include those changes, while the structures and any other state's energy are the first cell's. Counting from the valence-band top, the first cell alone gave (+1/0) shallow, under 0.01 eV from the conduction-band bottom by a hydrogen-like model.", "The level (+1/0) is shallow: no deeper state of its electron was found by a search that began in PBEsol, and a hydrogen-like model with a calculated band mass of 0.15 free-electron masses binds it by under 0.01 eV.", "At a charge of +1, it has 6 O at 2.29 Å, where Cd had 6 O at 2.35 Å.", "At a charge of −1 the extra electrons spread widely from each of the search's usual starting structures that settled in PBEsol, whose conduction band lies too low. So three distorted starting structures were relaxed again at a k-point where that band lies 1.19 eV higher. None gave a settled structure with those electrons localised in the gap. A DX centre isn't ruled out.", "With so narrow a gap in r²SCAN the bands are far from parabolic, so the band mass is rough, and so is a shallow level's depth. Only the nearest neighbours are listed, so longer bonds may be left out.", "The remaining notes are on the crystal's structure and ground state.", "Learned potentials relaxed some other structures of this formula and put them higher, and DFT didn't calculate them, so one may still be lower."]}, "run_times": {"this_property": ["Our DFT code, r²SCAN single point, 4 runs: from 4 s (2 atoms, 7×7×7 k-mesh) to 22 s (54 atoms, 1 k-point, charged cell) on 4 vCPUs, summing to 36 s.", "Our DFT code, r²SCAN single point with band energies, 3 runs (2 atoms): from 6 s (10×10×10 k-mesh, bands at 5 k-points) to 7 s (10×10×10 k-mesh, bands at 146 k-points) on 4 vCPUs (Intel Xeon), summing to 19 s.", "Our DFT code, HSE06 single point (2 atoms, 8×8×8 k-mesh): 4 s on 16 vCPUs (AMD EPYC).", "Our DFT code, r²SCAN DFPT Γ-point phonons, permittivity and Born charges with their ground state (2 atoms, 10×10×10 k-mesh, further k-points of its own for the field's response): 27 s on 4 vCPUs (Intel Xeon).", "pydefect, finite-size charge corrections, 9 runs: 2 to 3 s each on 4 vCPUs, summing to 25 s.", "Its runs, timed or not, include those on the perfect crystal, and any on an element, but not those behind its hull of competing phases."]}}